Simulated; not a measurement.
{"material": "amorphous Al₂Mg₂O₅ on Si", "family": "amorphous insulators on silicon, germanium and other cubic channels", "design": {"channel": "Si", "host": "Al", "guest": "Mg", "share": 0.5, "nitrogen": 0}, "what": "one cell of amorphous Al₂Mg₂O₅", "formula": "Al28Mg28O70", "method": "Quenched from the melt with the learned potential PET-MAD, which also gave the vibrations, and relaxed with its cell in r²SCAN (our DFT code). The gap with vibrations is from one snapshot, so its difference from the gap at rest is noisy. A gap is at Γ. It passes over one filled level for every 20 anions, and up to as many empty ones that are spread over fewer than ten atoms. The optical permittivity is from r²SCAN in VASP.", "check_against_measurements": {"summary": "This method failed its check, against internal photoemission from one group on 12 channels and photoemission from seven groups on silicon. Between channels, a change in the insulator's conduction edge over the channel's valence edge was 0.68 eV off (root mean square), where 0.5 was allowed and predicting no change gives 0.70. A change of insulator was 0.69 eV off for electrons, against 0.64, and 0.87 for holes, against 0.92. Without silica, both were about twice as far off as predicting no change. Against internal photoemission, the conduction edges of insulators other than silica lay 0.5 eV too low on silicon, on average, and 0.5 eV too high on germanium. Barriers for holes were 0.7 eV too high on average, and Al₂O₃'s and HfO₂'s on silicon 0.9 to 2.3 eV too high. Nine of the alloy channels weren't compared, SiGe among them. The channel's gap, which the barrier for electrons subtracts, is unchecked, as are the density, the permittivity and the bonds.", "properties": {}}, "caveats": ["By our own rule, a cell is partly crystallised if its cations' strongest Bragg peak is over half a perfect crystal's. Glassy ones have 0.15 to 0.4 of it, and some lie between.", "The hybrid's gaps of these glasses can miss those of real films by about 2 eV either way. Silica's is 9.9 eV against a measured 8.9 (Afanas'ev and Stesmans, 2000)."], "quench_ps": 14.7, "partly_crystallised": false, "density_g_cm3": 3.012, "optical_permittivity_zz": 2.799, "gap_ev": {"r2scan": 3.921, "hse06": 4.952, "dielectric_dependent_pbe0": 6.742, "dielectric_dependent_pbe0_with_vibrations": 6.346}, "cations": {"Al": {"anions_around": 4.321, "median_bond_angstrom": 1.785}, "Mg": {"anions_around": 4.857, "median_bond_angstrom": 2.042}}, "largest_force_left_ev_angstrom": 0.015, "structure_from_learned_potential": {"lattice_angstrom": [[11.236, 0.0, 0.0], [0.0, 11.236, 0.0], [0.0, 0.0, 11.236]], "sites_fractional": [["Mg", 0.6018, 0.2035, 0.2902], ["O", 0.4278, 0.2118, 0.2587], ["Mg", 0.2147, 0.2268, 0.0839], ["O", 0.4076, 0.5117, 0.82], ["Al", 0.7821, 0.9725, 0.8637], ["Mg", 0.4332, 0.3884, 0.251], ["Mg", 0.839, 0.0303, 0.1591], ["Al", 0.3793, 0.0652, 0.2339], ["Al", 0.3512, 0.51, 0.4864], ["O", 0.2501, 0.6328, 0.4792], ["O", 0.8461, 0.5765, 0.3448], ["O", 0.3443, 0.8694, 0.588], ["Mg", 0.5915, 0.5885, 0.1373], ["Al", 0.7568, 0.8139, 0.0446], ["O", 0.0452, 0.1755, 0.1051], ["Al", 0.8167, 0.3974, 0.8796], ["O", 0.4848, 0.2715, 0.7663], ["Mg", 0.5516, 0.8288, 0.2016], ["O", 0.2263, 0.6667, 0.2192], ["Al", 0.3705, 0.1889, 0.8444], ["O", 0.7681, 0.702, 0.6692], ["O", 0.8416, 0.5568, 0.8793], ["O", 0.3967, 0.8431, 0.9655], ["Al", 0.8501, 0.1577, 0.3876], ["O", 0.3373, 0.4212, 0.6192], ["O", 0.9264, 0.1688, 0.5245], ["Al", 0.2041, 0.3553, 0.6787], ["O", 0.765, 0.1288, 0.8547], ["O", 0.6713, 0.3424, 0.9118], ["O", 0.069, 0.4693, 0.3693], ["O", 0.7949, 0.9553, 0.6955], ["Al", 0.3247, 0.7176, 0.5946], ["Mg", 0.5929, 0.6528, 0.6665], ["O", 0.4407, 0.7903, 0.3625], ["O", 0.6391, 0.6955, 0.2784], ["O", 0.4418, 0.685, 0.1502], ["Al", 0.8493, 0.6948, 0.8025], ["Mg", 0.1692, 0.5224, 0.1145], ["O", 0.5223, 0.042, 0.6075], ["O", 0.3098, 0.0385, 0.8266], ["O", 0.4466, 0.5499, 0.3589], ["O", 0.2413, 0.6989, 0.7289], ["Al", 0.9869, 0.5713, 0.2826], ["O", 0.541, 0.7953, 0.7696], ["Mg", 0.9526, 0.1614, 0.9442], ["Mg", 0.9582, 0.323, 0.14], ["O", 0.6098, 0.4599, 0.6685], ["O", 0.3102, 0.3793, 0.4007], ["Mg", 0.3071, 0.7224, 0.0492], ["O", 0.3177, 0.2768, 0.9617], ["Mg", 0.4356, 0.9403, 0.7251], ["O", 0.6958, 0.2202, 0.667], ["Al", 0.7461, 0.846, 0.5927], ["O", 0.4481, 0.6248, 0.574], ["Al", 0.4663, 0.4147, 0.712], ["Al", 0.1312, 0.7959, 0.2243], ["Mg", 0.2665, 0.9568, 0.9814], ["O", 0.1153, 0.9155, 0.8157], ["O", 0.1556, 0.0637, 0.5853], ["O", 0.2449, 0.2214, 0.7395], ["O", 0.632, 0.7182, 0.0163], ["O", 0.0163, 0.1325, 0.7851], ["O", 0.7423, 0.4637, 0.1188], ["Al", 0.3703, 0.6709, 0.2873], ["Al", 0.8171, 0.6292, 0.5015], ["O", 0.0004, 0.5065, 0.1426], ["O", 0.5183, 0.1272, 0.9175], ["Al", 0.6428, 0.3477, 0.0734], ["Mg", 0.8638, 0.1303, 0.6925], ["O", 0.8284, 0.8162, 0.8948], ["O", 0.7301, 0.8971, 0.1792], ["O", 0.5068, 0.43, 0.0904], ["Mg", 0.0976, 0.0751, 0.2434], ["Mg", 0.0827, 0.6548, 0.4872], ["O", 0.8389, 0.7927, 0.4666], ["Al", 0.1737, 0.3565, 0.3325], ["Al", 0.1598, 0.0747, 0.7494], ["Al", 0.1087, 0.7952, 0.7162], ["O", 0.1395, 0.2039, 0.3692], ["O", 0.1457, 0.8336, 0.0702], ["O", 0.8717, 0.7268, 0.1112], ["O", 0.1497, 0.4707, 0.7681], ["Mg", 0.5994, 0.4309, 0.4589], ["O", 0.1387, 0.9177, 0.3238], ["O", 0.6968, 0.127, 0.4193], ["Al", 0.7365, 0.3705, 0.6393], ["Mg", 0.3709, 0.2119, 0.4318], ["O", 0.8752, 0.2825, 0.292], ["Al", 0.5822, 0.0633, 0.0442], ["Mg", 0.8014, 0.7535, 0.2778], ["O", 0.6498, 0.9378, 0.9601], ["O", 0.8619, 0.3847, 0.729], ["O", 0.8934, 0.9962, 0.9955], ["Mg", 0.9886, 0.517, 0.7315], ["O", 0.6086, 0.3749, 0.2938], ["O", 0.0031, 0.6961, 0.7778], ["O", 0.0228, 0.7213, 0.3174], ["O", 0.7759, 0.3888, 0.4918], ["O", 0.0909, 0.817, 0.5599], ["O", 0.9506, 0.5662, 0.5635], ["O", 0.2529, 0.5737, 0.9764], ["O", 0.9226, 0.0336, 0.3141], ["Al", 0.605, 0.1582, 0.5512], ["Al", 0.542, 0.8096, 0.9225], ["Al", 0.0826, 0.1822, 0.5183], ["O", 0.5177, 0.2759, 0.4988], ["Mg", 0.4743, 0.9277, 0.4808], ["O", 0.2577, 0.062, 0.1357], ["O", 0.0965, 0.3296, 0.57], ["O", 0.6612, 0.1857, 0.1175], ["O", 0.3607, 0.0343, 0.3897], ["O", 0.6099, 0.8217, 0.5188], ["O", 0.219, 0.3736, 0.1827], ["O", 0.6632, 0.5957, 0.4922], ["Al", 0.6263, 0.21, 0.8263], ["Al", 0.2599, 0.5696, 0.819], ["O", 0.913, 0.3305, 0.9753], ["Mg", 0.986, 0.8843, 0.4206], ["Al", 0.5664, 0.697, 0.4206], ["Mg", 0.0083, 0.8637, 0.956], ["Mg", 0.2275, 0.9445, 0.4797], ["Mg", 0.8647, 0.5667, 0.0527], ["Mg", 0.7698, 0.4241, 0.2967], ["Mg", 0.3847, 0.4329, 0.9737], ["Mg", 0.9527, 0.4002, 0.4926], ["O", 0.5, 0.9948, 0.1611]]}, "structure_after_r2scan": {"lattice_angstrom": [[11.409, -0.051, 0.119], [-0.051, 11.115, -0.038], [0.119, -0.038, 11.116]], "sites_fractional": [["Mg", 0.5994, 0.2007, 0.2951], ["O", 0.4286, 0.2101, 0.2599], ["Mg", 0.2187, 0.2268, 0.0854], ["O", 0.4071, 0.517, 0.8208], ["Al", 0.7831, 0.9762, 0.8596], ["Mg", 0.4309, 0.3857, 0.2491], ["Mg", 0.8285, 0.0384, 0.161], ["Al", 0.3776, 0.0633, 0.2346], ["Al", 0.3505, 0.5064, 0.4872], ["O", 0.2483, 0.6262, 0.4887], ["O", 0.8455, 0.5777, 0.3412], ["O", 0.3431, 0.8691, 0.5905], ["Mg", 0.595, 0.5887, 0.1334], ["Al", 0.7575, 0.8196, 0.0404], ["O", 0.0514, 0.1772, 0.0994], ["Al", 0.8129, 0.3951, 0.8818], ["O", 0.4849, 0.2729, 0.7669], ["Mg", 0.5549, 0.8284, 0.201], ["O", 0.2339, 0.67, 0.2225], ["Al", 0.3702, 0.1877, 0.8427], ["O", 0.7677, 0.7032, 0.6666], ["O", 0.8431, 0.5559, 0.8758], ["O", 0.3995, 0.8453, 0.9623], ["Al", 0.8494, 0.1555, 0.3863], ["O", 0.3407, 0.4189, 0.6221], ["O", 0.9251, 0.1807, 0.5217], ["Al", 0.2057, 0.3547, 0.6803], ["O", 0.7635, 0.1329, 0.8537], ["O", 0.6691, 0.3422, 0.9163], ["O", 0.0641, 0.4633, 0.3702], ["O", 0.7949, 0.961, 0.6906], ["Al", 0.326, 0.7156, 0.5977], ["Mg", 0.5926, 0.6527, 0.666], ["O", 0.4436, 0.7878, 0.3641], ["O", 0.6395, 0.694, 0.2773], ["O", 0.4464, 0.6844, 0.1464], ["Al", 0.8503, 0.6953, 0.7979], ["Mg", 0.1717, 0.5241, 0.1205], ["O", 0.5164, 0.0448, 0.6094], ["O", 0.3065, 0.0373, 0.8268], ["O", 0.4428, 0.5422, 0.3549], ["O", 0.2416, 0.7015, 0.7348], ["Al", 0.9868, 0.5681, 0.2855], ["O", 0.5423, 0.7953, 0.767], ["Mg", 0.9559, 0.1621, 0.9432], ["Mg", 0.9622, 0.3226, 0.136], ["O", 0.6091, 0.463, 0.6715], ["O", 0.3058, 0.3722, 0.4065], ["Mg", 0.3133, 0.7232, 0.0501], ["O", 0.32, 0.2782, 0.9614], ["Mg", 0.4332, 0.9387, 0.7304], ["O", 0.6912, 0.2221, 0.6664], ["Al", 0.7461, 0.8488, 0.59], ["O", 0.4502, 0.6266, 0.5696], ["Al", 0.4666, 0.417, 0.7141], ["Al", 0.1354, 0.795, 0.2276], ["Mg", 0.2649, 0.955, 0.9814], ["O", 0.1123, 0.9178, 0.8202], ["O", 0.1518, 0.0633, 0.5841], ["O", 0.2459, 0.2203, 0.7396], ["O", 0.6353, 0.7199, 0.013], ["O", 0.0152, 0.1351, 0.7809], ["O", 0.7443, 0.4687, 0.1147], ["Al", 0.3765, 0.6686, 0.2852], ["Al", 0.8164, 0.6282, 0.5013], ["O", 0.0032, 0.5078, 0.1416], ["O", 0.5159, 0.1229, 0.9148], ["Al", 0.642, 0.3484, 0.0835], ["Mg", 0.8627, 0.142, 0.6939], ["O", 0.8281, 0.8199, 0.8884], ["O", 0.7261, 0.8986, 0.1792], ["O", 0.5072, 0.4312, 0.0901], ["Mg", 0.0941, 0.0733, 0.2402], ["Mg", 0.0833, 0.6508, 0.4905], ["O", 0.8396, 0.7933, 0.4639], ["Al", 0.1732, 0.354, 0.336], ["Al", 0.1576, 0.0751, 0.7498], ["Al", 0.1094, 0.7955, 0.7197], ["O", 0.1309, 0.2023, 0.366], ["O", 0.1462, 0.8324, 0.0721], ["O", 0.8758, 0.7362, 0.1038], ["O", 0.1504, 0.4711, 0.7711], ["Mg", 0.6, 0.4325, 0.4511], ["O", 0.1383, 0.9194, 0.3259], ["O", 0.6983, 0.1231, 0.4201], ["Al", 0.7325, 0.3733, 0.6382], ["Mg", 0.3735, 0.2095, 0.4379], ["O", 0.8676, 0.2735, 0.2795], ["Al", 0.5789, 0.0623, 0.0428], ["Mg", 0.7992, 0.7568, 0.2754], ["O", 0.6508, 0.9392, 0.9578], ["O", 0.8579, 0.3783, 0.7266], ["O", 0.8888, 0.9991, 0.9973], ["Mg", 0.9888, 0.5127, 0.737], ["O", 0.6127, 0.3729, 0.2821], ["O", 0.0031, 0.6945, 0.7777], ["O", 0.0289, 0.7169, 0.3203], ["O", 0.7741, 0.3903, 0.4882], ["O", 0.0926, 0.8155, 0.562], ["O", 0.9465, 0.5641, 0.5654], ["O", 0.2542, 0.5738, 0.9802], ["O", 0.9213, 0.0298, 0.3131], ["Al", 0.6047, 0.1571, 0.5517], ["Al", 0.5447, 0.8102, 0.9212], ["Al", 0.0806, 0.1821, 0.5187], ["O", 0.5234, 0.2741, 0.4902], ["Mg", 0.4728, 0.928, 0.4825], ["O", 0.2584, 0.0609, 0.1374], ["O", 0.0986, 0.3302, 0.5733], ["O", 0.6589, 0.1821, 0.1182], ["O", 0.3596, 0.032, 0.3919], ["O", 0.6125, 0.8277, 0.516], ["O", 0.2243, 0.3757, 0.186], ["O", 0.6633, 0.5972, 0.4908], ["Al", 0.624, 0.2109, 0.8275], ["Al", 0.2599, 0.5702, 0.8223], ["O", 0.913, 0.3316, 0.9729], ["Mg", 0.9878, 0.8822, 0.4231], ["Al", 0.5687, 0.7002, 0.4226], ["Mg", 0.0032, 0.8616, 0.9647], ["Mg", 0.2269, 0.9417, 0.4817], ["Mg", 0.8705, 0.57, 0.0511], ["Mg", 0.7731, 0.4219, 0.2924], ["Mg", 0.3872, 0.4351, 0.9753], ["Mg", 0.95, 0.3931, 0.5021], ["O", 0.4973, 0.9918, 0.1612]]}, "run_times": ["r²SCAN and HSE06 on the channel's crystal in our DFT code (8 atoms): 26 s on 16 vCPUs (Intel Xeon).", "melt, quench and vibrations of the glass with PET-MAD, 6 runs (126 atoms): 1,269 to 2,663 s each on 4 vCPUs (AMD EPYC, Intel Xeon).", "r²SCAN relaxation of the glass in our DFT code, 6 runs (126 atoms): 90 to 244 s each on 16 vCPUs (AMD EPYC, Intel Xeon).", "levels of the glass in our DFT code, once with HSE06 and twice with dielectric-dependent PBE0, 6 runs (126 atoms): 185 to 324 s each on 16 vCPUs (AMD EPYC).", "melt and quench of the insulator on the channel with PET-MAD, 10 runs (248 atoms): 1,133 to 1,748 s each on 16 vCPUs (AMD EPYC).", "r²SCAN relaxation of the stack in our DFT code, 10 runs (248 atoms): 90 to 216 s each on 16 vCPUs (AMD EPYC, Intel Xeon)."]}